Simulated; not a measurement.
{"formula": "Tl2PbHfSe4", "space_group": "C2/c", "property": "band gap", "method": {"name": "HSE06, without phonons or spin–orbit coupling, but for the values that name the coupling", "program": "dft", "known_error": "In our tests on 56 compounds of Tl, Pb or Bi, HSE06 without spin–orbit coupling missed the measured gap by 0.5 eV on average, and was usually too wide."}, "notes": ["The change that spin–orbit coupling makes to the gap is from HSE06 made self-consistent with it.", "In our tests on 16 gaps under 4 eV, HSE06 with the coupling was 0.2 eV narrower than measured on average, and it can be 1 eV narrower in an ionic crystal.", "Coordinates of k are in the reciprocal axes of the conventional cell."], "structure": {"cell": {"a": 15.937, "b": 8.498, "c": 6.994, "beta": 109.15}, "sites": [["Tl", "8f", 0.248, 0.1261, 0.2282], ["Pb", "4e", 0, 0.8774, 0.25], ["Hf", "4e", 0, 0.3771, 0.25], ["Se", "8f", 0.0987, 0.3973, 0.0039], ["Se", "8f", 0.1088, 0.1582, 0.4667]], "relaxed_in": "r²SCAN+rVV10", "starting_structure": "a measured one from the Crystallography Open Database"}, "values": {"band_gap_eV": 1.03, "gap_type": "indirect", "valence_top_at": "zone-boundary point k = (1, 0, 0)", "conduction_bottom_at": "Γ", "least_direct_gap_eV": 2.03, "least_direct_gap_at": "zone-boundary point k = (1, 0, 0)", "band_gap_with_spin_orbit_eV": 0.74, "least_direct_gap_with_spin_orbit_eV": 1.81}, "ground_state": {"method": "r²SCAN+rVV10", "program": "dft", "energy_above_hull_meV_per_atom": 0, "band_gap_eV": 0.8, "band_gap_with_spin_orbit_eV": 0.53, "magnetic_order": "none"}, "run_times": {"this_property": ["HSE06 single point with band energies (16 atoms, 48 k-points, bands at 5 k-points): 59 s on 32 vCPUs (AMD EPYC).", "HSE06 single point (16 atoms, 8 k-points): 18 s on 16 vCPUs (AMD EPYC).", "HSE06+SOC single point (16 atoms, 8 k-points): 2.0 min on 16 vCPUs (AMD EPYC).", "Together these used 68 vCPU-minutes."]}}